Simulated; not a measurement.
{"formula": "Ta8Al7", "space_group": "P4_2/mnm", "property": "optical response and colour of a metal", "method": {"name": "r²SCAN", "program": "dft", "known_error": "In our tests on 21 metals, its reflectance near 633 nm missed the measured one by 4 percentage points in the median, but by 19 to 28 in copper, TiN and AuAl₂, and in an earlier test by 38 in VN."}, "notes": ["The spectrum is that of independent particles, without local fields or spin–orbit coupling. The free electrons' damping isn't calculated, but taken as 0.1 eV. The transitions between bands are smeared by 0.1 eV, and their lifetimes, which would smooth peaks and dips, are left out.", "A reflectance is a flat surface's at normal incidence, and the colour is that of its mirror reflection in daylight. They and ε are means over polarisations. The film is free-standing and has that mean ε, and the sunlight is AM1.5G. The sphere is far smaller than the wavelength, and a value for a range is a mean over photon energy.", "The lowest plasmon is taken as the first energy at which ε₁ rises through zero with an ε₂ under 2, or under 5 if that zero is sharp. The strongest peak of energy loss can lie far higher. Over 8 eV ε₁ often grazes zero, so the plasmon can be many eV wide, and another zero could have counted. Its energy hasn't been tested against measurement."], "structure": {"cell": {"a": 9.799, "c": 5.278}, "sites": [["Ta", "8i", 0.1309, 0.4627, 0], ["Ta", "8j", 0.1806, 0.1806, 0.2485], ["Al", "2a", 0, 0, 0], ["Al", "4f", 0.4013, 0.4013, 0], ["Al", "8i", 0.0668, 0.7336, 0]], "relaxed_in": "r²SCAN", "starting_structure": "a calculated one from the Open Quantum Materials Database"}, "values": {"unscreened_plasma_energy_of_free_electrons_eV": 2.16, "least_unscreened_plasma_energy_over_polarisations_eV": 2.05, "polarisation_of_plasmon_and_onset": "along c", "lowest_plasmon_eV": 19.36, "interband_onset_eV": null, "reflectance_percent": {"450 nm": 55, "550 nm": 56, "633 nm": 57, "650 nm": 57}, "permittivity_at_633_nm": {"ε1": 0.46, "ε2": 25}, "interband_ε2": {"0.5 eV": 95, "0.75 eV": 59, "1 eV": 46, "1.25 eV": 40, "1.5 eV": 35, "2 eV": 25, "3 eV": 17, "5 eV": 11}, "colour_CIELAB": {"L*": 80, "a*": 1, "b*": 1, "C*": 2}, "sunlight_absorbed_by_an_opaque_piece_percent": 40, "daylight_through_a_10_nm_film_percent": 19, "width_of_hyperbolic_range_eV": 0.0, "absorption_of_a_small_sphere_in_water_um2_per_um3": {"400 to 700 nm": 12, "700 to 1350 nm": 3.9}, "mean_interband_ε2_from_800_to_2500_nm": 51}, "ground_state": {"method": "r²SCAN", "program": "dft", "energy_above_hull_meV_per_atom": 82, "magnetic_order": "none"}, "notes_on_the_results": {"notes": ["The free electrons' plasma energy is 2.16 eV (2.1 across c and 2.4 along c). The plasmon is given for light polarised along c, where the crystal conducts best. That polarisation's ε₁ first rises through zero at 1.32 eV, but with an ε₂ of 39 that is too damped to count as a plasmon. The lowest zero that is sharp, or has little loss, is the plasmon at 19.36 eV.", "For light polarised along c, the ε₂ of the transitions between bands is already over 1 at 0.3 eV, the lowest energy that is looked at, so no onset is given. A clear window, in which it stays under 1 just above the plasmon, is looked for only where the plasmon lies under 5 eV.", "At 633 nm, by axis, ε is 1.3 + 26i across c and −1.3 + 25i along c.", "The absorption of a small sphere of it in water has no strong, clear peak between 0.5 and 5 eV, but rises to 45 μm² per μm³ by 5 eV. The sphere's plasmon needs ε₁ near −3.5 and a small ε₂.", "From 1.78 eV to 2.67 eV, ε₁ is negative for one polarisation and positive for another, and that is the widest of several such stretches. But to count as hyperbolic it has to be larger in size than ε₂ in both, and no such range is 0.05 eV wide. Within that stretch it comes nearest at 2.40 eV, where ε is 1.6 + 21i across c and −2.5 + 20i along c."]}, "run_times": {"this_property": ["r²SCAN single point with independent-particle optics (30 atoms, 128 k-points, 358 bands, k·p interpolation between the k-points): 3.3 min on 16 vCPUs (Intel Xeon)."]}}